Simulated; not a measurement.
{"formula": "C8H5BrO4", "space_group": "P-1", "property": "orbital make-up of the electronic states", "method": {"name": "r²SCAN+rVV10, with Löwdin's projections of the states", "program": "our DFT code", "known_error": "In our tests on 61 crystals, our DFT code and VASP agreed within 0.05 eV on a centre and 1 point on a share nine times in ten, but another choice of orbitals often changes a share by 10 to 60% of itself, and typically moves a centre by 0.1 eV, or by 0.3 for an early metal's d and 0.7 for a metal's p."}, "notes": ["Our DFT code projects the states on free atoms' orbitals, made orthogonal by Löwdin's method, and our own script averages over energy, so counts and shares are approximate.", "A shell's centre is the mean energy of the middle 80% of its filled states, over all its element's atoms, and its marks are the means around their 10% and 90% points. Its count includes its share of the bonds, so a formally empty shell has one too.", "Energies are from the valence-band top, and states are counted down to −12 eV. A shell may have gaps between its marks, so its centre is a mean and needn't be a level. Weight in a distant band can pull a mark far out, and the centre too.", "The shares of the highest filled and the lowest empty state are means over any states that are degenerate with them. Those within 0.3 eV can differ, since a flatter band nearby can outweigh that state.", "The rest of the states lies in shells that aren't named, such as most elements' outer s, or in no orbital, as between the atoms.", "These states are calculated without spin–orbit coupling, which would split Br 4p.", "The remaining notes are on the crystal's structure and ground state.", "In a crystal of molecules, the gap in r²SCAN+rVV10 was typically 35 to 45% narrower than by G₀W₀ in our tests."], "caution": "Some of these results are doubtful; see the notes after them.", "structure": {"cell": {"a": 4.721, "b": 7.284, "c": 11.918, "alpha": 79.39, "beta": 77.13, "gamma": 73.68}, "sites": [["C", "2i", 0.0394, 0.3138, 0.4], ["C", "2i", 0.0587, 0.154, 0.3348], ["C", "2i", 0.0763, 0.8282, 0.2397], ["C", "2i", 0.0975, 0.9922, 0.801], ["C", "2i", 0.0985, 0.8273, 0.7555], ["C", "2i", 0.2332, 0.9724, 0.3718], ["C", "2i", 0.2456, 0.8104, 0.3239], ["C", "2i", 0.2759, 0.9898, 0.8898], ["H", "2i", 0.0757, 0.7024, 0.2036], ["H", "2i", 0.2345, 0.3919, 0.5], ["H", "2i", 0.3226, 0.1421, 0.9967], ["H", "2i", 0.358, 0.9599, 0.4399], ["H", "2i", 0.3853, 0.6714, 0.3522], ["O", "2i", 0.1882, 0.1484, 0.9395], ["O", "2i", 0.1805, 0.5481, 0.5872], ["O", "2i", 0.2737, 0.2879, 0.4491], ["O", "2i", 0.4888, 0.856, 0.9126], ["Br", "2i", 0.2632, 0.5787, 0.8278]], "relaxed_in": "r²SCAN+rVV10", "starting_structure": "a measured one from the Crystallography Open Database"}, "values": {"filled_shells": {"C 2p": {"electrons_per_atom": 2.6, "centre_eV": -4.93, "lower_mark_eV": -9.7, "upper_mark_eV": -1.0}, "H 1s": {"electrons_per_atom": 0.6, "centre_eV": -6.3, "lower_mark_eV": -10.6, "upper_mark_eV": -3.1}, "O 2p": {"electrons_per_atom": 4.7, "centre_eV": -4.05, "lower_mark_eV": -8.6, "upper_mark_eV": -1.1}, "Br 4p": {"electrons_per_atom": 5.0, "centre_eV": -1.64, "lower_mark_eV": -5.1, "upper_mark_eV": -0.1}}, "shares_within_0.3_eV_of_the_valence_band_top_percent": {"Br 4p": 48, "C 2p": 33, "O 2p": 18, "the rest": 1}, "shares_within_0.3_eV_of_the_conduction_band_bottom_percent": {"C 2p": 78, "O 2p": 16, "Br 4p": 1, "the rest": 5}, "shares_of_the_highest_filled_state_percent": {"C 2p": 50, "Br 4p": 43, "O 2p": 6, "the rest": 1}, "shares_of_the_lowest_empty_state_percent": {"C 2p": 78, "O 2p": 16, "the rest": 5}}, "ground_state": {"method": "r²SCAN+rVV10", "program": "our DFT code", "energy_above_hull_meV_per_atom": 200, "magnetic_order": "none"}, "notes_on_the_results": {"notes": ["What a shell has below the lowest energy that is counted, as in the 2s bands of N, O and F, is left out, so its count can be short. That limit may run through a band here, so the marks and centres of H 1s may depend on it.", "The remaining notes are on the crystal's structure and ground state.", "Its volume ends 5% smaller than in the measured structure from which it began. The calculation leaves out thermal and zero-point expansion."]}, "run_times": {"this_property": ["Our DFT code, r²SCAN+rVV10 single point with density of states (36 atoms, 72 k-points, 520-point k-mesh for the density of states): 1.7 min on 16 vCPUs (AMD EPYC)."]}}